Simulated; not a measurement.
{"formula": "Ba6Rh5O15", "space_group": "R32", "property": "relaxed structure and formation energy", "method": {"name": "r²SCAN", "program": "dft", "known_error": "On oxides and halides in our tests, it missed measured formation enthalpies by 0.07 eV per atom and volumes by 1% on average. Its competing phases and elements may have used any of our builds. Put on one zero, their energies agreed within 0.13 meV per atom in nine of ten, but about one magnetic run in fifty ended in another state."}, "notes": ["A learned potential took the relaxation's first steps, and DFT finished it. No distortion of lower symmetry was looked for, except any that an order of spins or orbitals brings, so the crystal may be unstable against one.", "The hull is built from a list of measured and predicted phases of these elements, in the same method. Most of those were relaxed by a learned potential and then loosely by DFT, which in a few left the potential's cell as it was.", "In our tests the cohesive energies of 22 transition metals missed by 0.4 eV per atom on average, and a compound carries its elements' errors in proportion.", "A label such as Ba1 counts that element's sites, in the structure's order.", "The formation energy is relative to bcc Ba, fcc Rh and O₂ molecules.", "Our list of phases has no other structure of this formula, so none was compared.", "Its gap is called direct or indirect in the zone of the magnetic cell, which is twice as large as the crystal's primitive cell and folds its bands.", "The calculation leaves out spin–orbit coupling, which is strong on Rh, and can change or remove the moments, and with them the order and any gap.", "r²SCAN can choose the wrong magnetic order, or give one to a crystal that really has none."], "caution": "Some of these results are doubtful; see the notes after them.", "structure": {"cell": {"a": 10.118, "c": 13.233}, "sites": [["Ba", "9d", 0.6443, 0, 0], ["Ba", "9e", 0.3262, 0, 0.5], ["Rh", "3a", 0, 0, 0], ["Rh", "6c", 0, 0, 0.2116], ["Rh", "6c", 0, 0, 0.4057], ["O", "9e", 0.8416, 0, 0.5], ["O", "18f", 0.0124, 0.1643, 0.6876], ["O", "18f", 0.0268, 0.8697, 0.1109]], "relaxed_in": "r²SCAN", "before_relaxation": {"source": "a guess, made by putting other elements into another crystal's structure, and relaxing or resizing it with learned potentials", "space_group": "R32", "cell": {"a": 10.062, "c": 13.361}, "sites": [["Ba", "9d", 0.6442, 0, 0], ["Ba", "9e", 0.3247, 0, 0.5], ["Rh", "3a", 0, 0, 0], ["Rh", "6c", 0, 0, 0.2095], ["Rh", "6c", 0, 0, 0.4047], ["O", "9e", 0.8421, 0, 0.5], ["O", "18f", 0.0132, 0.1639, 0.6894], ["O", "18f", 0.0355, 0.8759, 0.1082]]}}, "values": {"formation_energy_eV_per_atom": -1.983, "energy_above_hull_meV_per_atom": 0, "cohesive_energy_eV_per_atom": 5.14, "band_gap_eV": 0.33, "gap_is_direct": true, "least_direct_gap_eV": 0.33, "density_g_per_cm3": 6.7, "volume_Å3_per_atom": 15.04, "magnetic_order": "antiferromagnetic", "kind_of_order_is_decided_in_this_method": true, "net_moment_μB_per_formula_unit": 0.0, "dimensions_of_bonding": 3, "is_polar": false, "nearest_neighbours_Å": {"Rh–O": 1.99, "Ba–O": 2.61}, "neighbours": {"Ba1": "10 O (8 at 2.61 to 2.85 and 2 at 3.45 Å) and 2 Rh at 3.40 Å", "Ba2": "10 O at 2.65 to 3.31 Å", "Rh1": "6 O at 2.08 Å [distorted RhO₆ trigonal prism]", "Rh2": "6 O (3 at 1.99 and 3 at 2.09 Å) and 1 Rh at 2.57 Å [RhO₆ octahedron, angles 80 to 101°]", "Rh3": "6 O (3 at 2.02 and 3 at 2.03 Å) and 2 Rh at 2.50 and 2.57 Å [RhO₆ octahedron, angles 86 to 96°]", "O1 and O2": "2 Rh at 2.02 to 2.09 Å (76 to 77° apart) and 4 Ba at 2.65 to 3.01 Å", "O3": "2 Rh at 1.99 and 2.08 Å (87° apart) and 4 Ba (2 at 2.61 to 2.80 and 2 at 3.31 to 3.45 Å)"}, "shortest_distances_of_other_pairs_Å": {"Ba–Ba": 3.81}, "lowest_mixture_of_other_formulas": [{"formula": "Ba8Rh7O21", "space_group": "Fdd2", "share_of_atoms": 0.881, "formation_energy_eV_per_atom": -1.959, "structure_is_by_analogy": true}, {"formula": "Ba5Rh2O9", "space_group": "P321", "share_of_atoms": 0.112, "formation_energy_eV_per_atom": -2.247, "structure_is_by_analogy": true}, {"formula": "Rh", "share_of_atoms": 0.007}], "energy_above_that_mixture_meV_per_atom": -6}, "notes_on_the_results": {"notes": ["Through its 10 O, Ba1 shares faces with 8 Ba and 4 Rh, an edge with 1 Rh, and corners with 4 Ba and 6 Rh. Through its 10 O, Ba2 shares faces with 6 Ba and 4 Rh, edges with 2 Ba and 2 Rh, and corners with 6 Ba and 4 Rh. Through its 6 O, Rh1 shares faces with 2 Rh, edges with 9 Ba, and corners with 6 Ba. Through their 6 O, Rh2 and Rh3 each share faces with 6 Ba and 2 Rh, and corners with 6 Ba.", "The relaxed crystal is itself among the listed phases, one built by analogy with a form of Sr₆Rh₅O₁₅.", "In its magnetic order, a distortion shifts atoms by up to 0.05 Å, which is averaged out in the structure that is given. Before that averaging, Rh1 has 6 O (2 at 2.04 and 4 at 2.10 Å).", "Without a U, the gap in r²SCAN of a compound with moments on an open d shell can be several times too narrow."]}, "run_times": {"relaxation_and_ground_state": ["The learned potential PET-MAD, first guess at the structure, which DFT may not use (26 atoms): 16 s on 4 vCPUs (AMD EPYC).", "r²SCAN single point (26 atoms, 32 k-points, spin-polarised): 52 s on 4 vCPUs (AMD EPYC).", "r²SCAN single point, 13 runs (spin-polarised): from 23 s (26 atoms, 80 k-points, light settings) to 90 s (26 atoms, 256 k-points) on 16 vCPUs (AMD EPYC), summing to 11 min.", "r²SCAN relaxation (26 atoms, 108 k-points, spin-polarised, 9 steps): 5.4 min on 16 vCPUs (AMD EPYC).", "r²SCAN single point (26 atoms, 80 k-points, light settings): 20 s on 4 vCPUs (AMD EPYC).", "r²SCAN single point, 12 runs (spin-polarised): from 18 s (26 atoms, 54 k-points, light settings) to 5.8 min (52 atoms, 64 k-points, light settings) on 16 vCPUs (AMD EPYC), summing to 15 min.", "r²SCAN relaxation, 3 runs (spin-polarised): from 49 s (26 atoms, 48 k-points, 8 steps) to 93 s (52 atoms, 30 k-points, 6 steps) on 16 vCPUs (AMD EPYC), summing to 3.4 min.", "r²SCAN single point with band energies, 2 runs (52 atoms, 50 k-points, spin-polarised): 79 s (bands at 13 k-points) and 3.9 min (bands at 73 k-points) on 16 vCPUs (AMD EPYC).", "Together these used 11 vCPU-hours."]}}